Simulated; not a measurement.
{"formula": "LaPd2SnSb", "space_group": "P4/nmm", "property": "Mössbauer parameters", "of": {"nucleus": "119Sn"}, "method": {"name": "r²SCAN", "program": "dft", "known_error": "In our tests its isomer shifts missed 27 measured ones by 0.12 mm/s on average, and its splittings were typically a quarter off, and too large for tin(II)."}, "notes": ["The parameters are for atoms at rest. Velocities are for the γ ray of 23.87 keV. The splitting has the sign of eQVzz, for the excited level's tabulated quadrupole moment Q of −132 mb (Stone, IAEA, INDC(NDS)-0833, 2021).", "The isomer shift is against CaSnO₃ or SnO₂, from the density at the nucleus by a straight line that is fitted to the measured shifts of 27 sites. How well it ranks similar crystals hasn't been tested.", "Spin–orbit coupling is left out, which can move the gradients at and beside Sn and Sb. In our tests it moved some heavy elements' by next to nothing, and Bi's in Bi₂Se₃ by over half."], "values": {"sites": {"Sn": {"isomer_shift_mm_per_s": 1.79, "quadrupole_splitting_mm_per_s": 1.14, "Vzz_1e21_V_per_m2": -13.7, "asymmetry": 0, "Vzz_axis": "along c"}}}, "structure": {"origin_choice": 2, "cell": {"a": 4.555, "c": 10.927}, "sites": [["La", "2c", 0.25, 0.25, 0.2386], ["Pd", "2a", 0.75, 0.25, 0], ["Pd", "2c", 0.25, 0.25, 0.6311], ["Sn", "2b", 0.75, 0.25, 0.5], ["Sb", "2c", 0.25, 0.25, 0.8695]], "relaxed_in": "r²SCAN", "starting_structure": "a calculated one from the Open Quantum Materials Database"}, "ground_state": {"method": "r²SCAN", "program": "dft", "energy_above_hull_meV_per_atom": 5, "magnetic_order": "none"}, "notes_on_the_results": {"notes": ["By Löwdin's projections, Sn's valence shell holds 1.39 s and 2.80 p electrons, of which the p orbital along the axis of Vzz holds 1.09 electrons, and the two across it 0.86 each on average. These counts move charge from anions to cations, so they compare only between sites with like neighbours, and to about 0.03 electron. In our tests such counts followed large changes of a gradient, but not always those of about 10%. In a few test crystals an s electron was worth about +3.6 mm/s of shift, and a p electron −0.4."]}, "run_times": {"this_property": ["r²SCAN single point with electric field gradients (10 atoms, 1,690 k-points): 21 s on 16 vCPUs (AMD EPYC).", "r²SCAN single point with electric field gradients (10 atoms, 784 k-points): 30 s on 4 vCPUs (AMD EPYC).", "r²SCAN single point (10 atoms, 384 k-points): 20 s on 4 vCPUs (AMD EPYC).", "Together these used 8.9 vCPU-minutes."]}}